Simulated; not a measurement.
{"formula": "Sr2NpVO6", "space_group": "P2_1/c", "property": "effective masses", "method": {"name": "r²SCAN without spin–orbit coupling or phonons, as the bare bands' conductivity masses, averaged over each edge's carriers at 300 K", "program": "The DFT code and BoltzTraP2 26.3.1", "known_error": "We have no test on magnets or on bands as narrow as its electrons', whose masses depend strongly on the functional, and whose real carriers often hop as small polarons."}, "notes": ["A carrier's mass is the harmonic mean over directions.", "The distance to the next band is the least at one k-point, among the states within 0.1 eV of the edge.", "A density-of-states mass is that of one band with both spins which would hold as many carriers.", "The moments are held in their order, which a real crystal may have lost at 300 K. Another order, even of nearly the same energy, can halve or double a heavy mass.", "In reality an actinide's 5f bands are much changed by spin–orbit coupling and by correlation, which are left out, so the figures for any edge that is made of them are only a rough guide.", "Coordinates of k are in the reciprocal axes of the conventional cell.", "The remaining notes are on the crystal's structure and ground state.", "A partly filled 5f shell has several states in r²SCAN, and a calculation can end in one that is up to 0.1 eV per atom above the lowest, with another gap and another ranking of the magnetic orders.", "The ground state's moments on neptunium are the spins alone, without the orbital moments that spin–orbit coupling brings. The real moments on neptunium, and their order, may be quite different, or they may vanish.", "r²SCAN puts the filled 5f levels of neptunium too high and the empty ones too low, so the real gap may be much wider than r²SCAN's, as it was by 1.5 to 2 eV in our tests of three dioxides.", "r²SCAN can choose the wrong magnetic order, or give one to a crystal that really has none."], "caution": "Some of these results are doubtful; see the notes after them.", "values": {"electron_mass_mₑ": 5.8, "electron_masses_by_direction_mₑ": {"at 2° from the normal to the ab plane": 2.8, "along b": 10, "at 2° from a": 18}, "electron_density_of_states_mass_mₑ": 4.4, "effective_density_of_conduction_states_at_300_K_per_cm3": 2.3e+20, "conduction_bottom_at": "zone-boundary point k = (0.5, 0, 0)", "distance_to_the_next_conduction_band_of_its_spin_eV": 0.0, "distance_to_the_conduction_bottom_of_the_other_spin_eV": 0.69, "hole_mass_mₑ": 1.4, "hole_masses_by_direction_mₑ": {"at 3° from a": 0.94, "along b": 0.96, "at 3° from the normal to the ab plane": 13}, "hole_density_of_states_mass_mₑ": 1.7, "effective_density_of_valence_states_at_300_K_per_cm3": 5.8e+19, "valence_top_at": "zone-boundary point k = (0.5, 0.5, −0.5)", "distance_to_the_next_valence_band_of_its_spin_eV": 0.0, "distance_to_the_valence_top_of_the_other_spin_eV": 2.69}, "structure": {"cell": {"a": 5.79, "b": 5.766, "c": 9.942, "beta": 125.37}, "sites": [["Sr", "4e", 0.2588, 0.0258, 0.7523], ["Np", "2a", 0, 0, 0], ["V", "2d", 0.5, 0, 0.5], ["O", "4e", 0.1901, 0.0139, 0.2599], ["O", "4e", 0.261, 0.7185, 0.0369], ["O", "4e", 0.3311, 0.2327, 0.0369]], "relaxed_in": "r²SCAN", "starting_structure": "a calculated one from the Alexandria database"}, "ground_state": {"method": "r²SCAN", "program": "dft", "energy_above_hull_meV_per_atom": 56, "magnetic_order": "ferromagnetic"}, "notes_on_the_results": {"notes": ["Two bands of one spin meet at the valence top, to within 5 meV.", "The gap of these bands, 0.29 eV, is well under HSE06's, 1.91, so their edges may be other states than the real ones, or have other shapes.", "The real crystal may be a metal, without these band edges."]}, "run_times": {"this_property": ["r²SCAN single point with band energies, 5 runs (20 atoms, 192 k-points, spin-polarised): from 1.8 min (bands at 63 k-points) to 5.0 min (bands at 320 k-points) on 16 vCPUs (Intel Xeon), summing to 16 min.", "BoltzTraP2, band interpolation and Boltzmann transport (20 atoms, 12 bands, 567 irreducible k-points): 10 s on 4 vCPUs (AMD EPYC).", "Together these used 4.3 vCPU-hours."]}}